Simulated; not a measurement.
{"formula": "La2ScIn3", "space_group": "P4/mmm", "property": "Bader charges", "method": {"name": "r²SCAN, with Bader's analysis of the density", "program": "our DFT code", "known_error": "In our tests on over 100 crystals, our DFT code's and VASP's mean charges of an element differed by 0.01 e in the median, and by about 0.3 e at most, in perchlorates, where our DFT code's match a calculation with all the electrons."}, "notes": ["Sites are numbered by element in the order of the structure's list, and are given only where an element's atoms differ by 0.05 e or more.", "A Bader charge is not an oxidation state: in a salt it's usually smaller, and in an alloy it also counts how the atoms share the space.", "Our own script averages the atoms' charges, and gives any maximum of the density on a bond between two like atoms of a non-metal or metalloid to those atoms.", "Electrons between the atoms, as in an electride, count as an atom's unless the density has a maximum there."], "values": {"mean_charges_e": {"La": 1.14, "Sc": 1.37, "In": -1.22}, "charges_of_unlike_sites_e": {"In1": -1.18, "In2": -1.23}, "mean_basin_volumes_Å3": {"La": 26.1, "Sc": 13.9, "In": 33.8}}, "structure": {"cell": {"a": 3.755, "c": 11.868}, "sites": [["La", "2g", 0, 0, 0.3195], ["Sc", "1a", 0, 0, 0], ["In", "1d", 0.5, 0.5, 0.5], ["In", "2h", 0.5, 0.5, 0.1353]], "relaxed_in": "r²SCAN", "starting_structure": "a calculated one from the Alexandria database"}, "ground_state": {"method": "r²SCAN", "program": "our DFT code", "energy_above_hull_meV_per_atom": 29, "magnetic_order": "none"}, "run_times": {"this_property": ["Our DFT code, r²SCAN single point with Bader charges (6 atoms, 588 k-points): 17 s on 4 vCPUs (AMD EPYC)."]}}